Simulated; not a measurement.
{"formula": "Sr3Al2Ge2", "space_group": "Immm", "property": "surface energy and work function", "of": {"face": "(0 0 1)", "termination": "Sr, with Ge at 0.84 Å beneath it as cut"}, "method": {"name": "r²SCAN on a slab", "program": "dft", "known_error": "In our r²SCAN tests, work functions were 0.2 eV too low on average and up to 0.7 (37 faces of 16 crystals), and five elements' mean surface energies within 21% of measurement; compounds' are untested."}, "notes": ["The surface stress is rough: in our test on one face of a metal, it went from 0.8 to 1.9 N/m with the mesh and the thickness.", "The cut breaks 19.4 Sr–Sr (4.10 Å) and 9.7 Sr–Ge (3.37 Å) bonds per nm², for the two new faces together.", "The slab is bare and stoichiometric. A learned potential (PET-OMat) chose its cut and starting positions, from which r²SCAN relaxed it. A reconstruction may have been missed, and no other thickness was tried."], "values": {"surface_energy_J_per_m2": 0.44, "work_function_eV": 1.82, "tensile_surface_stress_averaged_over_directions_N_per_m": 0.9, "outer_atoms_move_out_from_slab_middle_A": {"Sr": -0.01}}, "structure": {"cell": {"a": 4.234, "b": 4.87, "c": 19.234}, "sites": [["Sr", "2a", 0, 0, 0], ["Sr", "4j", 0.5, 0, 0.1844], ["Al", "4i", 0, 0, 0.4336], ["Ge", "4j", 0.5, 0, 0.3595]], "relaxed_in": "r²SCAN", "starting_structure": "a calculated one from the Materials Project", "slab": {"atoms": 14, "thickness_A": 19.2, "surface_cell": {"a": 4.23, "b": 4.87, "gamma": 90.0}}}, "ground_state": {"method": "r²SCAN", "program": "dft", "energy_above_hull_meV_per_atom": 0, "magnetic_order": "none"}, "run_times": {"this_property": ["The learned potential PET-OMat, first guess at the structure, which DFT may not use (7 atoms): 9 s on 4 vCPUs (Intel Xeon).", "The learned potential PET-OMat, screening and relaxations of candidate slabs, 3 runs (at most 112 atoms): from 28 s (1 face) to 1.9 min (13 faces) on 16 vCPUs (AMD EPYC), summing to 3.2 min.", "r²SCAN relaxation in a fixed cell (14 atoms, 72 k-points, cell with vacuum, 4 steps): 38 s on 4 vCPUs (AMD EPYC 9R45).", "r²SCAN relaxation in a fixed cell, 3 runs (cell with vacuum): from 58 s (28 atoms, 27 k-points, 6 steps) to 2.9 min (42 atoms, 18 k-points, 5 steps) on 16 vCPUs, summing to 5.2 min.", "r²SCAN single point, 2 runs: 75 s (14 atoms, 156 k-points, cell with vacuum) and 2.0 min (7 atoms, 1,092 k-points) on 4 vCPUs (Intel Xeon).", "r²SCAN single point, 6 runs: from 27 s (7 atoms, 1,092 k-points) to 2.4 min (21 atoms, 78 k-points, cell with vacuum) on 16 vCPUs, summing to 5.8 min.", "Together these used 4.0 vCPU-hours.", "These runs were for 4 cuts of its faces together."]}}